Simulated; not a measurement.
{"formula": "LaBiO3", "space_group": "R3c", "property": "band gap under pressure", "method": {"name": "r²SCAN, from cells of slightly less and more volume with the shape and atoms relaxed, at 0 K", "program": "dft", "known_error": "In our tests of r²SCAN on nine mostly stiff crystals without moments, the gap's dE/d ln V was on average 1.0 eV from the measured one and its dE/dP 7 meV per GPa, though a soft crystal's error per GPa can be many times that."}, "notes": ["The slopes leave out spin–orbit coupling, which can change them.", "The remaining notes are on the crystal's structure and ground state.", "With spin–orbit coupling a gap in r²SCAN is usually too narrow, so it needn't be nearer the real one than the gap without."], "caution": "Some of these results are doubtful; see the notes after them.", "structure": {"cell": {"a": 6.343, "c": 14.748}, "sites": [["La", "6a", 0, 0, 0], ["Bi", "6a", 0, 0, 0.2247], ["O", "18b", 0.0137, 0.27, 0.1279]], "relaxed_in": "r²SCAN", "starting_structure": "a calculated one from the Materials Project"}, "values": {"gap_slope_with_pressure_meV_per_GPa": 13.5, "gap_slope_with_log_volume_eV": -0.53, "least_direct_gap_slope_with_log_volume_eV": 0.22, "hydrostatic_bulk_modulus_GPa": 39.4}, "ground_state": {"method": "r²SCAN", "program": "dft", "energy_above_hull_meV_per_atom": 83, "band_gap_eV": 3.7, "band_gap_with_spin_orbit_eV": 3.23, "magnetic_order": "none"}, "notes_on_the_results": {"notes": ["With 2% less and more volume (steps of 0.02 in ln V), and the shape and atoms relaxed, the pressure changes by +0.89 and −0.69 GPa, which is a bulk modulus of 39.4 GPa. Each 1% of volume changes a by 0.15% and c by 0.70%.", "The r²SCAN gap changes by +13 meV when squeezed and by −8 meV when stretched, so dE/d ln V is −0.53 eV and dE/dP is 13.5 meV per GPa. The two sides differ, so that slope is rough.", "The least direct gap changes by −3 meV when squeezed and by +6 meV when stretched, so its dE/d ln V is 0.22 eV and its dE/dP is −5.6 meV per GPa. The two sides differ, so that slope is rough.", "A slope of under 1 eV in the volume is within the method's error, so even its sign is unsure.", "The remaining notes are on the crystal's structure and ground state.", "Without spin–orbit coupling, a wide gap in r²SCAN of an oxide of Bi is typically within about 10% of the measured edge of absorption."]}, "run_times": {"this_property": ["r²SCAN relaxation in a fixed cell, 5 runs (10 atoms, 6×6×6 k-mesh): from 6 s (1 step) to 16 s (5 steps) on 16 vCPUs (AMD EPYC), summing to 62 s.", "r²SCAN single point with band energies, 3 runs (10 atoms, 4×4×4 k-mesh, bands at 36 k-points): 11 to 13 s each on 4 vCPUs (AMD EPYC), summing to 36 s.", "Together these used 19 vCPU-minutes."]}}